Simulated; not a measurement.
{"formula": "Y4Pd2Ga5", "space_group": "P2/m", "property": "optical response and colour of a metal", "method": {"name": "r²SCAN", "program": "dft", "known_error": "In our tests on 21 metals, its reflectance near 633 nm missed the measured one by 4 percentage points in the median, but by 19 to 28 in copper, TiN and AuAl₂, and in an earlier test by 38 in VN."}, "notes": ["The spectrum is that of independent particles, without local fields or spin–orbit coupling. The free electrons' damping isn't calculated, but taken as 0.1 eV. The transitions between bands are smeared by 0.1 eV, and their lifetimes, which would smooth peaks and dips, are left out.", "A reflectance is a flat surface's at normal incidence, and the colour is that of its mirror reflection in daylight. They and ε are means over polarisations. The film is free-standing and has that mean ε, and the sunlight is AM1.5G. The sphere is far smaller than the wavelength, and a value for a range is a mean over photon energy.", "The lowest plasmon is taken as the first energy at which ε₁ rises through zero with an ε₂ under 2, or under 5 if that zero is sharp. The strongest peak of energy loss can lie far higher. Over 8 eV ε₁ often grazes zero, so the plasmon can be many eV wide, and another zero could have counted. Its energy hasn't been tested against measurement."], "values": {"unscreened_plasma_energy_of_free_electrons_eV": 4.07, "least_unscreened_plasma_energy_over_polarisations_eV": 3.2, "polarisation_of_plasmon_and_onset": "in the direction in which the crystal conducts best", "lowest_plasmon_eV": 13.16, "interband_onset_eV": null, "reflectance_percent": {"450 nm": 49, "550 nm": 55, "633 nm": 59, "650 nm": 61}, "permittivity_at_633_nm": {"ε1": -6.4, "ε2": 15}, "interband_ε2": {"0.5 eV": 87, "0.75 eV": 53, "1 eV": 38, "1.25 eV": 30, "1.5 eV": 25, "2 eV": 15, "3 eV": 11, "5 eV": 6.9}, "plasmonic_quality_−ε1/ε2_at_633_nm": 0.42, "colour_CIELAB": {"L*": 79, "a*": 0, "b*": 6, "C*": 6}, "sunlight_absorbed_by_an_opaque_piece_percent": 37, "daylight_through_a_10_nm_film_percent": 29, "width_of_hyperbolic_range_eV": 0.0, "absorption_of_a_small_sphere_in_water_um2_per_um3": {"400 to 700 nm": 20, "700 to 1350 nm": 4.8}, "mean_interband_ε2_from_800_to_2500_nm": 42}, "structure": {"cell": {"a": 7.098, "b": 3.584, "c": 9.186, "beta": 94.41}, "sites": [["Y", "2m", 0.2452, 0, 0.5615], ["Y", "2m", 0.3216, 0, 0.1234], ["Pd", "2n", 0.4293, 0.5, 0.3564], ["Ga", "1b", 0, 0.5, 0], ["Ga", "2n", 0.0529, 0.5, 0.2991], ["Ga", "2n", 0.3067, 0.5, 0.8407]], "relaxed_in": "r²SCAN", "starting_structure": "a guess, made by putting other elements into a known structure and scaling its cell"}, "ground_state": {"method": "r²SCAN", "program": "dft", "energy_above_hull_meV_per_atom": 157, "magnetic_order": "none"}, "notes_on_the_results": {"notes": ["The free electrons' plasma energy is 4.07 eV (5.1 along b, 3.6 at 19° from c and 3.2 at 23° from a). The plasmon is given for light polarised in the direction in which the crystal conducts best. With the transitions between bands, the lowest plasmon lies at 13.16 eV, where that polarisation's ε₁ rises through zero and ε₂, with the free electrons' part, is 0.60.", "For light polarised in the direction in which the crystal conducts best, the ε₂ of the transitions between bands is already over 1 at 0.3 eV, the lowest energy that is looked at, so no onset is given. A clear window, in which it stays under 1 just above the plasmon, is looked for only where the plasmon lies under 5 eV.", "At 633 nm, depending on the polarisation, the reflectance runs from 58 to 61%, a contrast of 4 points by the unrounded values.", "The absorption of a small sphere of it in water has no strong, clear peak between 0.5 and 5 eV, but rises to 77 μm² per μm³ by 5 eV. The sphere's plasmon needs ε₁ near −3.5 and a small ε₂.", "From 3.38 eV to 3.49 eV, ε₁ is negative for one polarisation and positive for another. But to count as hyperbolic it has to be larger in size than ε₂ in both, and no such range is 0.05 eV wide. Within that stretch it comes nearest at 3.44 eV, where ε is −2.5 + 11i perpendicular to the ab plane and 0.16 + 12i along a."]}, "run_times": {"this_property": ["r²SCAN single point with independent-particle optics (11 atoms, 240 k-points, 120-point k-mesh for the optics, 172 bands, k·p interpolation between the k-points): 41 s on 16 vCPUs (AMD EPYC)."]}}